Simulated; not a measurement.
{"material": "amorphous SiO₂/largely crystalline HfO₂ with an oxide layer of 75% Sn and 25% Nd", "family": "dipole layers between amorphous silica and largely crystalline hafnia", "design": {"dopant": "Sn", "codopant": "Nd", "share": 25}, "added_cations_1e14_per_cm2": {"Nd": 1.81, "Sn": 5.44}, "method": "Learned potentials made this structure. NEP89 quenched the two films, and PET-MAD relaxed them, and then, with every mass set to 25 u, melted the middle of the stack at 5000 K, held it at 3200 K for 4.5 ps, cooled it to 1400 K in 9 ps and then to 100 K, and relaxed it. r²SCAN in our DFT code at 500 eV (PAW, Γ point, dipole correction) then relaxed it for up to 12 steps, towards 0.12 eV/Å. Atoms tagged 0 stayed where the potentials put them, and those tagged 2 moved as one body. The undoped stacks' and crystalline oxides' values were calculated beforehand in our DFT code, with the same PAW files. A threshold shift is the vacuum step of a blank, which is the same stack with a layer of HfO₂, less this stack's. The learned potential is poor for open 4f shells, so it melted La in place of Nd, and only the DFT relaxation tells the two apart. There Nd is trivalent, with its 4f electrons held in the core, so their levels are left out of the gap.", "check_against_measurements": "This method missed its check: for six elements, differences between mean shifts were 0.32 V off, where 0.25 was allowed and predicting no change gives 0.44. That supports a large change's direction, and not its size. The other quantities are unchecked. No measured shift was compared for Nd. No measured shift was compared for Sn.", "limits": "There is no silicon channel, gate metal or fixed charge, and the layer was put at the interface by hand. The potentials have no explicit long-range electrostatics. PET-MAD's energies favour large dipoles more than r²SCAN's do, so it probably exaggerates differences between layers. The slab's free faces can set its gap. The melt's height is fixed by an assumed volume for each oxide, which the added thickness mostly repeats.", "note": "This is one small glass. Its step scatters from glass to glass by 0.6 to 1.2 V, depending on the layer, so only the mean of many is a prediction. A state's shares are as our DFT code divides it among the atoms, and another division would give other shares.", "caution": "Some of these results are doubtful; see the notes after them.", "zero_of_the_shifts": "The blank only adds HfO₂ to HfO₂, which should shift nothing, yet its vacuum step lies 0.26 ± 0.05 V from that of the stack with no layer, for an unknown cause. So the zero of these shifts is unsure by about that much, and those from the blank were mostly more negative than the measured ones. This layer's mean shift is negative from the blank and positive from the stack with no layer, so the calculation doesn't show which way it moves a threshold.", "threshold_shift_of_all_cells_V": {"mean": -0.174, "standard_error": 0.07, "cells": 122, "mean_from_the_stack_with_no_layer": 0.072}, "r2SCAN": {"vacuum_step_hafnia_less_silica_eV": -0.435, "slab_gap_eV": 2.663, "highest_filled_state_shares": {"O": 0.96, "Si": 0.0, "Hf": 0.04, "Sn": 0.0, "Nd": 0.0}, "lowest_empty_state_shares": {"O": 0.61, "Si": 0.04, "Hf": 0.02, "Sn": 0.32, "Nd": 0.01}, "threshold_shift_V": -1.09, "largest_force_left_eV_per_angstrom": 0.079, "dopants": {"Nd": {"effective_coordination_number": 5.32, "oxygen_bond_angstrom": 2.4, "share_of_its_oxygens_on_Si": 0.0, "share_of_its_oxygens_on_Hf": 0.8}, "Sn": {"effective_coordination_number": 5.11, "oxygen_bond_angstrom": 2.028, "share_of_its_oxygens_on_Si": 0.32, "share_of_its_oxygens_on_Hf": 0.64}}, "Si_O_Si_bridges": 43, "oxygens_on_one_Si": 10, "O_O_bonds": 0}, "structure_from_the_learned_potentials": {"cell_angstrom": [10.5, 10.5, 29.0], "elements": "O Si Si O O O Si O O O O Si O Si Si O Si Si O O O Si Si O O O O O O O O O Si O O O Si Si O O O Si O O O O Si O Si O Si O O O O Si O O Si Si O O Si Si O O Si O Si O O O Hf O O Hf O O Hf O O O Hf Hf Hf O O Hf O O Hf O O Hf O O O Hf O O O O O O Hf Hf O O O O O O O O O O O Hf Hf O O O O O O Hf Hf O O Hf O O Hf Hf Hf O O O O Hf O Hf Hf Hf Sn O Sn O O O Sn O O Sn Sn O O Nd O Nd Sn O O O O O O", "tags": "11011110011110101111101110110111100101000000001100000110011111001001000012212211222112212211122211111112211121121222122111212212221122222111122111111111111111111111111", "positions_angstrom": [[1.466, 2.584, 9.466], [1.593, 7.972, 9.178], [0.545, 3.571, 8.633], [6.77, 4.886, 15.673], [10.453, 4.637, 9.679], [6.944, 2.175, 11.97], [4.231, 3.873, 13.163], [4.433, 6.752, 5.046], [5.133, 9.379, 5.542], [9.202, 9.39, 10.564], [4.853, 5.512, 9.265], [9.919, 6.043, 10.278], [4.666, 3.414, 11.692], [8.955, 9.348, 6.683], [4.951, 9.442, 11.7], [5.259, 4.156, 5.102], [9.494, 9.51, 12.165], [8.186, 7.939, 14.457], [8.426, 5.614, 17.902], [5.33, 1.863, 9.812], [9.797, 5.825, 11.85], [8.358, 6.497, 7.936], [1.963, 9.924, 11.567], [2.594, 4.041, 13.451], [0.36, 3.021, 11.964], [4.256, 7.725, 7.483], [8.546, 6.422, 9.529], [0.292, 7.315, 9.799], [6.817, 6.023, 7.86], [4.854, 5.402, 13.288], [8.917, 8.318, 13.061], [6.047, 10.256, 12.588], [5.838, 0.456, 9.238], [9.848, 2.943, 7.659], [9.446, 10.3, 7.897], [3.391, 9.66, 12.359], [4.066, 5.213, 5.48], [0.736, 1.994, 10.803], [5.896, 3.523, 7.512], [5.955, 1.586, 5.587], [10.474, 4.151, 5.369], [6.244, 3.152, 5.966], [1.408, 8.662, 7.72], [2.59, 8.597, 5.479], [10.284, 9.016, 5.757], [8.441, 7.936, 7.256], [5.975, 2.898, 10.866], [9.915, 1.275, 10.147], [6.064, 0.06, 6.2], [7.864, 3.404, 5.78], [1.165, 8.214, 6.186], [2.559, 4.74, 5.032], [1.379, 4.453, 7.536], [7.447, 0.424, 9.425], [1.872, 0.998, 11.362], [1.242, 4.994, 5.984], [0.971, 6.608, 6.015], [2.602, 6.713, 9.155], [7.184, 0.895, 12.959], [9.028, 0.098, 9.46], [5.074, 9.863, 10.153], [6.739, 4.007, 9.94], [9.262, 3.897, 6.444], [3.867, 6.323, 8.273], [2.09, 9.135, 10.178], [5.434, 0.229, 7.7], [4.122, 8.143, 5.885], [0.627, 9.528, 12.418], [6.134, 4.733, 8.574], [9.126, 5.378, 7.086], [7.634, 10.082, 6.043], [3.843, 5.244, 7.079], [4.354, 1.387, 18.113], [5.481, 7.609, 22.151], [5.48, 10.332, 21.957], [2.923, 3.421, 15.557], [8.981, 7.608, 22.149], [7.233, 5.122, 23.912], [9.95, 5.204, 16.296], [7.933, 3.398, 19.289], [8.983, 10.332, 21.958], [0.23, 2.682, 23.962], [8.981, 3.829, 23.539], [1.387, 7.345, 18.997], [9.278, 1.909, 18.92], [3.73, 5.123, 23.912], [8.979, 2.358, 22.149], [7.109, 3.872, 17.31], [3.73, 7.931, 23.964], [7.23, 2.681, 23.968], [8.303, 9.316, 19.981], [10.446, 3.709, 19.486], [9.072, 3.364, 16.744], [8.982, 9.078, 23.541], [0.232, 7.931, 23.964], [0.232, 10.373, 23.915], [8.764, 0.687, 17.192], [1.715, 3.406, 18.638], [8.312, 8.338, 18.15], [0.658, 1.652, 17.946], [2.604, 8.838, 19.806], [7.551, 6.381, 20.339], [3.566, 3.257, 17.508], [0.23, 5.123, 23.912], [1.982, 3.828, 23.539], [3.965, 5.841, 17.871], [7.9, 0.65, 19.759], [2.771, 1.929, 19.561], [7.231, 10.371, 23.915], [1.193, 4.072, 16.698], [5.182, 10.161, 16.909], [8.983, 5.082, 21.955], [6.189, 2.033, 17.281], [1.982, 10.331, 21.958], [5.482, 5.083, 21.956], [5.482, 2.358, 22.152], [6.463, 8.754, 19.59], [5.482, 3.829, 23.539], [7.23, 6.494, 22.439], [0.179, 9.181, 18.815], [6.762, 7.358, 14.106], [0.013, 6.501, 20.236], [1.982, 2.357, 22.15], [4.714, 7.012, 19.412], [3.731, 2.682, 23.965], [3.731, 1.242, 22.44], [4.403, 8.926, 18.779], [7.232, 7.93, 23.966], [1.98, 5.082, 21.956], [1.981, 9.078, 23.54], [2.881, 10.475, 17.757], [5.547, 7.287, 16.958], [0.23, 6.493, 22.438], [5.482, 9.079, 23.541], [0.23, 1.243, 22.439], [1.981, 7.609, 22.148], [3.731, 10.372, 23.916], [5.777, 4.992, 18.313], [2.987, 7.716, 17.539], [1.642, 0.147, 19.474], [3.963, 7.715, 14.511], [7.23, 1.243, 22.441], [3.73, 6.494, 22.438], [6.751, 6.904, 18.577], [6.986, 0.348, 16.312], [3.821, 5.333, 15.904], [0.766, 4.817, 12.731], [0.352, 6.866, 17.302], [4.728, 0.249, 19.591], [4.584, 2.977, 14.438], [9.772, 8.609, 16.854], [0.523, 9.702, 15.805], [8.101, 9.255, 15.487], [9.025, 5.069, 19.87], [3.679, 6.951, 12.72], [10.429, 4.556, 14.482], [5.062, 7.839, 11.683], [2.839, 9.54, 15.634], [7.136, 1.261, 14.534], [10.419, 1.628, 15.638], [5.471, 6.308, 15.156], [0.061, 1.069, 20.335], [9.184, 7.041, 15.408], [2.204, 1.561, 15.362], [2.308, 5.41, 18.942], [1.907, 6.425, 12.205], [8.727, 0.362, 12.7]]}, "structure_after_r2SCAN": {"cell_angstrom": [10.5, 10.5, 29.0], "elements": "O Si Si O O O Si O O O O Si O Si Si O Si Si O O O Si Si O O O O O O O O O Si O O O Si Si O O O Si O O O O Si O Si O Si O O O O Si O O Si Si O O Si Si O O Si O Si O O O Hf O O Hf O O Hf O O O Hf Hf Hf O O Hf O O Hf O O Hf O O O Hf O O O O O O Hf Hf O O O O O O O O O O O Hf Hf O O O O O O Hf Hf O O Hf O O Hf Hf Hf O O O O Hf O Hf Hf Hf Sn O Sn O O O Sn O O Sn Sn O O Nd O Nd Sn O O O O O O", "tags": "11011110011110101111101110110111100101000000001100000110011111001001000012212211222112212211122211111112211121121222122111212212221122222111122111111111111111111111111", "positions_angstrom": [[1.475, 2.56, 9.426], [1.597, 7.964, 9.172], [0.545, 3.571, 8.633], [6.889, 4.714, 15.577], [10.466, 4.628, 9.682], [6.955, 2.129, 11.949], [4.273, 3.782, 13.127], [4.433, 6.752, 5.046], [5.133, 9.379, 5.542], [9.216, 9.33, 10.533], [4.855, 5.513, 9.264], [9.933, 6.034, 10.28], [4.674, 3.383, 11.631], [8.955, 9.348, 6.683], [4.974, 9.392, 11.674], [5.259, 4.156, 5.102], [9.515, 9.452, 12.134], [8.261, 7.804, 14.414], [8.509, 5.342, 17.834], [5.359, 1.844, 9.786], [9.879, 5.814, 11.854], [8.358, 6.497, 7.936], [2.001, 9.899, 11.556], [2.646, 3.935, 13.442], [0.408, 2.982, 11.916], [4.256, 7.725, 7.483], [8.555, 6.405, 9.53], [0.295, 7.305, 9.783], [6.817, 6.023, 7.86], [4.923, 5.3, 13.262], [8.975, 8.242, 13.025], [6.07, 10.196, 12.56], [5.856, 0.431, 9.235], [9.848, 2.943, 7.659], [9.446, 10.3, 7.897], [3.424, 9.608, 12.34], [4.066, 5.213, 5.48], [0.782, 1.947, 10.768], [5.896, 3.523, 7.512], [5.955, 1.586, 5.587], [10.474, 4.151, 5.369], [6.244, 3.152, 5.966], [1.408, 8.662, 7.72], [2.59, 8.597, 5.479], [10.284, 9.016, 5.757], [8.441, 7.936, 7.256], [6.002, 2.872, 10.844], [9.954, 1.217, 10.147], [6.064, 0.06, 6.2], [7.864, 3.404, 5.78], [1.165, 8.214, 6.186], [2.559, 4.74, 5.032], [1.379, 4.453, 7.536], [7.462, 0.393, 9.433], [1.934, 0.972, 11.33], [1.242, 4.994, 5.984], [0.971, 6.608, 6.015], [2.597, 6.698, 9.143], [7.205, 0.838, 12.928], [9.042, 0.063, 9.464], [5.09, 9.829, 10.132], [6.758, 3.997, 9.926], [9.262, 3.897, 6.444], [3.867, 6.323, 8.273], [2.111, 9.12, 10.162], [5.434, 0.229, 7.7], [4.122, 8.143, 5.885], [0.647, 9.517, 12.383], [6.134, 4.733, 8.574], [9.126, 5.378, 7.086], [7.634, 10.082, 6.043], [3.843, 5.244, 7.079], [4.421, 1.123, 18.071], [5.442, 7.211, 22.099], [5.44, 9.934, 21.905], [3.035, 3.194, 15.537], [8.941, 7.21, 22.097], [7.193, 4.724, 23.86], [10.031, 4.982, 16.234], [7.989, 3.109, 19.17], [8.944, 9.934, 21.906], [0.191, 2.283, 23.91], [8.941, 3.431, 23.487], [1.456, 7.049, 18.982], [9.31, 1.601, 18.922], [3.69, 4.725, 23.86], [8.939, 1.96, 22.097], [7.204, 3.622, 17.175], [3.69, 7.533, 23.912], [7.191, 2.283, 23.916], [8.381, 9.037, 19.945], [10.504, 3.392, 19.481], [9.15, 3.139, 16.579], [8.943, 8.68, 23.489], [0.192, 7.532, 23.912], [0.192, 9.975, 23.863], [8.816, 0.475, 17.175], [1.78, 3.129, 18.621], [8.389, 8.075, 18.087], [0.722, 1.377, 17.952], [2.696, 8.532, 19.802], [7.536, 5.99, 20.281], [3.638, 3.039, 17.497], [0.19, 4.725, 23.86], [1.942, 3.43, 23.487], [4.044, 5.564, 17.84], [7.92, 0.36, 19.734], [2.824, 1.631, 19.533], [7.191, 9.973, 23.862], [1.258, 3.757, 16.634], [5.222, 9.96, 16.789], [8.943, 4.684, 21.903], [6.236, 1.807, 17.192], [1.942, 9.933, 21.905], [5.442, 4.685, 21.904], [5.442, 1.96, 22.1], [6.557, 8.449, 19.575], [5.442, 3.431, 23.487], [7.191, 6.096, 22.387], [0.259, 8.883, 18.792], [6.834, 7.219, 14.074], [0.024, 6.188, 20.171], [1.942, 1.959, 22.098], [4.798, 6.717, 19.357], [3.691, 2.284, 23.913], [3.691, 0.844, 22.388], [4.478, 8.639, 18.768], [7.192, 7.532, 23.914], [1.94, 4.684, 21.904], [1.942, 8.68, 23.488], [2.968, 10.171, 17.79], [5.617, 7.094, 16.94], [0.19, 6.095, 22.386], [5.442, 8.681, 23.489], [0.19, 0.844, 22.387], [1.941, 7.211, 22.096], [3.691, 9.974, 23.864], [5.874, 4.736, 18.182], [3.052, 7.453, 17.512], [1.706, -0.167, 19.483], [4.033, 7.582, 14.505], [7.19, 0.845, 22.389], [3.691, 6.096, 22.386], [6.85, 6.628, 18.522], [7.05, 0.153, 16.239], [3.929, 5.119, 15.861], [0.852, 4.756, 12.68], [0.439, 6.601, 17.264], [4.875, -0.008, 19.512], [4.665, 2.84, 14.351], [9.871, 8.349, 16.824], [0.619, 9.487, 15.826], [8.176, 9.105, 15.452], [9.059, 4.753, 19.816], [3.777, 6.859, 12.706], [10.531, 4.516, 14.415], [5.098, 7.789, 11.642], [2.937, 9.313, 15.688], [7.161, 1.142, 14.509], [10.574, 1.378, 15.757], [5.573, 6.145, 15.141], [0.063, 0.688, 20.295], [9.266, 6.898, 15.356], [2.392, 1.304, 15.396], [2.365, 5.138, 18.904], [2.023, 6.33, 12.152], [8.738, 0.298, 12.65]]}, "notes_on_the_results": {"known_limit": "Where our DFT code holds a lanthanide's 4f shell in the core, it uses pslibrary's PAW files with an added f projector. That projector was set by agreement with VASP, so a repeat in VASP isn't wholly independent. "}, "run_times": ["melt and quench of 2 cells with the learned potential PET-MAD, 64 runs (167 atoms): 2,183 to 5,127 s each on 4 vCPUs (AMD EPYC, Intel Xeon).", "r²SCAN relaxation in our DFT code, 128 runs (167 atoms): 126 to 1,354 s each on 16 vCPUs (AMD EPYC, Intel Xeon).", "HSE06 single point in our DFT code, 3 runs (167 atoms): 932 to 1,155 s each on 16 vCPUs (Intel Xeon)."]}